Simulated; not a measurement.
{"formula": "C5H8N2O", "space_group": "P-1", "property": "refractive index and optical absorption", "method": {"name": "r²SCAN+rVV10 by independent particles, moved to HSE06's gap, without excitons, local fields, phonons or spin–orbit coupling", "program": "dft", "known_error": "In our tests on three crystals of molecules or rare-gas atoms the refractive index was 6 to 9% too high, partly because their relaxed cells are denser than the measured ones."}, "notes": ["Local fields, which are strong in a molecule or a molecular ion, would lower the index most along its bonds, and can halve the birefringence, though they hardly changed a carbonate's.", "The onsets rest on HSE06's gap, which is too narrow in such crystals, and leave out excitons, which lower a real edge and so take back much of that error, or reverse it. In our two tests, that gap lay 0.3 and 0.4 eV above the measured edge of absorption.", "The remaining notes are on the crystal's structure and ground state.", "In a crystal of molecules, the gap in r²SCAN+rVV10 was typically 35 to 45% narrower than by G₀W₀ in our tests."], "caution": "The crystal's structure or ground state is in some doubt; see the notes after the results.", "values": {"refractive_index_at_long_wavelengths": 1.62, "electronic_permittivity": 2.62, "refractive_index_at_589_nm": 1.64, "refractive_index_at_589_nm_by_polarisation": {"at 40° from b": 1.52, "at 42° from a": 1.59, "at 27° from c": 1.79}, "birefringence_at_long_wavelengths": 0.249, "birefringence_at_589_nm": 0.264, "abbe_number": 54, "onset_of_direct_absorption_at_1_per_μm_eV": 6.64, "onset_above_band_gap_eV": 0.14, "onset_of_direct_absorption_at_10_per_μm_eV": 7.1, "direct_absorption_at_589_nm_per_μm": 0, "efficiency_of_an_ideal_solar_cell_0.5_μm_thick_by_direct_absorption_percent": 0.0}, "structure": {"cell": {"a": 5.517, "b": 6.181, "c": 8.74, "alpha": 97.8, "beta": 97.85, "gamma": 109.17}, "sites": [["C", "2i", 0.0699, 0.0536, 0.3081], ["C", "2i", 0.1255, 0.8327, 0.2432], ["C", "2i", 0.1346, 0.3385, 0.8608], ["C", "2i", 0.2106, 0.7337, 0.3736], ["C", "2i", 0.3403, 0.8954, 0.1456], ["H", "2i", 0.0191, 0.1302, 0.2087], ["H", "2i", 0.0908, 0.9887, 0.6282], ["H", "2i", 0.2444, 0.1808, 0.3864], ["H", "2i", 0.2584, 0.5057, 0.6797], ["H", "2i", 0.2732, 0.9699, 0.0496], ["H", "2i", 0.3809, 0.7419, 0.0978], ["H", "2i", 0.4826, 0.5789, 0.8578], ["H", "2i", 0.5181, 1.025, 0.219], ["O", "2i", 0.1866, 0.3185, 0.9988], ["N", "2i", 0.2796, 0.6578, 0.4778], ["N", "2i", 0.2994, 0.488, 0.7931]], "relaxed_in": "r²SCAN+rVV10", "starting_structure": "a measured one from the Crystallography Open Database"}, "ground_state": {"method": "r²SCAN+rVV10", "program": "dft", "energy_above_hull_meV_per_atom": 154, "magnetic_order": "none"}, "notes_on_the_results": {"notes": ["Every transition is moved up by 1.28 eV, which makes the least direct gap 6.52 eV, as in HSE06. That is also its band gap, to within 0.02 eV.", "The transition across r²SCAN+rVV10's least direct gap, at Γ, is forbidden or nearly so: its Kane energy 2|p|²/m is under 0.01 eV. The first transition at that point whose mean Kane energy is 1 eV or more lies 0.61 eV higher.", "Some polarisation reaches 1 per μm at 6.61 eV, and at 7.00 eV all of them do, a spread of 0.40 eV. The first polarisation lies at 37° from c and the last at 45° from b, 88° apart.", "Up to 14 eV, the mean ε₂, smoothed by 0.1 eV, has peaks of 2.8 at 7.4 eV and 3.6 at 9.6 eV.", "The remaining notes are on the crystal's structure and ground state.", "Its volume ends 12% smaller and its cell's a ends 6% shorter than in the measured structure from which it began. The calculation leaves out thermal and zero-point expansion.", "Learned potentials relaxed some other structures of this formula and put them higher, and DFT didn't calculate them, so one may still be lower."]}, "run_times": {"this_property": ["HSE06 single point with band energies (32 atoms, 24 k-points, bands at 5 k-points): 14 s on 16 vCPUs (AMD EPYC).", "r²SCAN+rVV10 single point with independent-particle optics (32 atoms, 60 k-points, 116 bands, k·p interpolation between the k-points): 19 s on 16 vCPUs (AMD EPYC).", "r²SCAN+rVV10 single point with independent-particle optics (32 atoms, 60 k-points, 1 k-point for the optics, 50 empty bands): 13 s on 16 vCPUs (AMD EPYC).", "Together these used 12 vCPU-minutes."]}}